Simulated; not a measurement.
{"material": "amorphous SiO₂/largely crystalline HfO₂ with an oxide layer of 75% Gd and 25% Sr", "family": "dipole layers between amorphous silica and largely crystalline hafnia", "design": {"dopant": "Sr", "codopant": "Gd", "share": 75}, "added_cations_1e14_per_cm2": {"Gd": 5.44, "Sr": 1.81}, "method": "Learned potentials made this structure. NEP89 quenched the two films, and PET-MAD relaxed them, and then, with every mass set to 25 u, melted the middle of the stack at 5000 K, held it at 3200 K for 4.5 ps, cooled it to 1400 K in 9 ps and then to 100 K, and relaxed it. r²SCAN in VASP at 420 eV (PAW, Γ point, dipole correction) then relaxed it for up to 12 steps, towards 0.12 eV/Å. Atoms tagged 0 stayed where the potentials put them, and those tagged 2 moved as one body. A threshold shift is the vacuum step of a blank, which is the same stack with a layer of HfO₂, less this stack's. The learned potential is poor for open 4f shells, so it melted Y in place of Gd, and only the DFT relaxation tells the two apart. There Gd is trivalent, with its 4f electrons held in the core, so their levels are left out of the gap. Our DFT code has no PAW file of Eu, Gd or Yb with 4f in the core, so VASP calculated these cells. The undoped ones are our DFT code's.", "check_against_measurements": "This method missed its check: for six elements, differences between mean shifts were 0.32 V off, where 0.25 was allowed and predicting no change gives 0.44. That supports a large change's direction, and not its size. The other quantities are unchecked. Measured with Gd alone, in other stacks: about −0.35 V from a cap of unknown dose, though +0.11 V without the gate's silicon overlayer (Caraveo-Frescas et al., Applied Physics Letters, 2012). Measured with Sr alone, in other stacks: the most negative of five caps of unknown dose (Kirsch et al., Applied Physics Letters, 2008), whose shifts were 0.25 to 0.6 V in size (Sivasubramani et al., VLSI Symposium 2007).", "limits": "There is no silicon channel, gate metal or fixed charge, and the layer was put at the interface by hand. The potentials have no explicit long-range electrostatics. PET-MAD's energies favour large dipoles more than r²SCAN's do, so it probably exaggerates differences between layers. The slab's free faces can set its gap. The melt's height is fixed by an assumed volume for each oxide, which the added thickness mostly repeats.", "note": "This is one small glass. Its step scatters from glass to glass by 0.6 to 1.2 V, depending on the layer, so only the mean of many is a prediction. A state's shares are of its weight inside VASP's PAW spheres, and another division would give other shares.", "zero_of_the_shifts": "The blank only adds HfO₂ to HfO₂, which should shift nothing, yet its vacuum step lies 0.26 ± 0.05 V from that of the stack with no layer, for an unknown cause. So the zero of these shifts is unsure by about that much, and those from the blank were mostly more negative than the measured ones.", "threshold_shift_of_all_cells_V": {"mean": -0.618, "standard_error": 0.074, "cells": 128, "mean_from_the_stack_with_no_layer": -0.353}, "r2SCAN": {"vacuum_step_hafnia_less_silica_eV": -0.891, "slab_gap_eV": 4.219, "highest_filled_state_shares": {"O": 0.95, "Si": 0.0, "Hf": 0.05, "Sr": 0.0, "Gd": 0.0}, "lowest_empty_state_shares": {"O": 0.28, "Si": 0.01, "Hf": 0.45, "Sr": 0.02, "Gd": 0.24}, "threshold_shift_V": -0.084, "largest_force_left_eV_per_angstrom": 0.203, "dopants": {"Gd": {"effective_coordination_number": 4.89, "oxygen_bond_angstrom": 2.232, "share_of_its_oxygens_on_Si": 0.39, "share_of_its_oxygens_on_Hf": 0.68}, "Sr": {"effective_coordination_number": 4.99, "oxygen_bond_angstrom": 2.558, "share_of_its_oxygens_on_Si": 0.55, "share_of_its_oxygens_on_Hf": 0.36}}, "Si_O_Si_bridges": 42, "oxygens_on_one_Si": 12, "O_O_bonds": 0}, "structure_from_the_learned_potentials": {"cell_angstrom": [10.5, 10.5, 29.0], "elements": "O O O O O O Si O Si Si Si O O O O O Si Si Si O O O O O O Si Si Si O O O Si O O O O Si O O O O Si O O O O Si Si O O Si Si O O Si O O O O O Si Si Si Si O O O Si O O O Si O O Hf O O Hf O Hf O O O Hf O Hf O O O O Hf O Hf Hf Hf Hf O O O O O O Hf O O O Hf O Hf O O O O Hf O O Hf Hf O O O Hf O O Hf O Hf O O O Hf Hf O O O Hf Hf O O O O Hf O O O Sr O O Gd Gd O Gd O O O Sr Gd Gd Gd O O O O", "tags": "1011100110110100010100100110001000010111100100001000111100111110010101012111221222212211122121112112112221111211222212122112211221112212211122211111111111111111111", "positions_angstrom": [[7.931, 2.547, 9.789], [5.072, 6.774, 6.339], [5.589, 6.136, 9.845], [7.647, 4.955, 10.829], [0.94, 8.073, 11.806], [7.881, 7.636, 6.001], [1.552, 8.604, 6.344], [3.203, 0.839, 14.579], [4.122, 5.5, 9.725], [4.148, 9.952, 6.176], [9.297, 0.917, 15.45], [5.464, 9.172, 10.196], [2.979, 3.093, 6.246], [4.162, 4.106, 10.619], [3.766, 5.393, 8.068], [9.77, 1.144, 8.433], [4.413, 2.364, 6.477], [4.484, 0.948, 13.613], [8.202, 1.289, 8.837], [3.142, 6.474, 10.603], [1.189, 4.68, 7.828], [5.832, 3.13, 6.169], [2.892, 9.156, 10.863], [2.469, 7.542, 7.208], [9.342, 5.638, 5.28], [1.674, 6.731, 11.255], [4.281, 9.946, 10.958], [9.357, 4.074, 5.727], [6.7, 7.83, 8.193], [0.802, 9.751, 7.207], [0.781, 6.471, 9.947], [0.252, 5.694, 8.689], [4.373, 0.968, 5.629], [9.897, 6.681, 7.688], [2.63, 5.498, 5.745], [7.598, 7.718, 10.508], [3.447, 0.871, 8.63], [9.38, 1.762, 14.078], [0.6, 9.83, 9.769], [4.666, 2.351, 12.672], [6.891, 7.792, 15.278], [7.42, 2.819, 6.449], [1.883, 1.278, 8.447], [1.755, 5.408, 15.257], [0.444, 3.66, 5.639], [4.423, 2.023, 8.066], [1.805, 4.212, 6.371], [0.62, 0.262, 8.447], [1.131, 8.435, 15.851], [3.784, 10.035, 7.769], [9.432, 7.019, 6.148], [6.34, 7.835, 6.615], [5.88, 0.878, 14.426], [9.781, 4.566, 9.388], [6.896, 8.814, 9.512], [1.599, 5.86, 12.634], [8.34, 2.939, 5.041], [7.462, 1.465, 7.382], [3.546, 6.874, 14.495], [3.924, 0.817, 10.168], [3.674, 3.54, 12.087], [6.791, 6.336, 10.924], [2.611, 5.658, 13.896], [3.541, 6.37, 6.794], [8.438, 3.956, 7.125], [7.674, 10.275, 9.348], [2.795, 9.296, 5.471], [8.756, 3.875, 10.38], [5.598, 9.187, 6.051], [9.361, 3.255, 11.731], [0.24, 7.899, 5.604], [1.329, 9.519, 11.188], [7.819, 3.234, 21.941], [3.731, 5.063, 20.344], [2.26, 6.689, 19.842], [1.168, 8.436, 20.161], [7.819, 10.235, 21.941], [3.98, 1.48, 22.438], [1.163, 1.432, 20.074], [1.315, 6.729, 23.533], [7.863, 1.482, 23.898], [10.347, 6.731, 22.139], [10.346, 3.231, 22.141], [7.628, 3.255, 19.86], [2.61, 4.98, 23.909], [1.316, 3.229, 23.534], [8.951, 8.483, 20.34], [6.296, 3.555, 17.954], [7.946, 1.607, 16.141], [7.862, 4.981, 23.896], [6.57, 3.228, 23.528], [1.01, 6.906, 18.044], [9.233, 4.98, 22.426], [2.264, 3.22, 19.803], [4.939, 5.006, 18.734], [7.543, 10.241, 19.796], [0.169, 1.48, 23.954], [1.227, 5.004, 19.984], [0.937, 3.093, 18.244], [5.423, 1.479, 23.959], [8.918, 5.0, 20.189], [6.031, 6.719, 18.238], [1.316, 10.228, 23.534], [0.168, 4.981, 23.955], [2.569, 6.733, 21.952], [6.646, 4.277, 14.919], [7.694, 3.601, 16.458], [9.09, 4.948, 16.34], [2.434, 7.076, 16.374], [10.345, 10.229, 22.142], [0.951, 10.138, 18.28], [3.687, 1.479, 20.3], [5.094, 10.229, 22.146], [6.569, 6.728, 23.527], [2.61, 1.483, 23.91], [5.422, 8.478, 23.959], [4.892, 8.45, 18.405], [9.233, 1.48, 22.426], [8.996, 1.488, 20.28], [2.568, 3.234, 21.951], [7.82, 6.733, 21.941], [7.55, 6.774, 19.776], [3.507, 6.466, 18.161], [2.61, 8.482, 23.908], [3.982, 8.479, 22.436], [3.45, 10.483, 18.159], [10.21, 8.519, 18.752], [5.422, 4.979, 23.959], [7.862, 8.481, 23.895], [8.93, 10.166, 18.347], [2.333, 10.264, 19.852], [10.27, 1.445, 18.552], [0.168, 8.478, 23.956], [5.094, 3.229, 22.146], [8.841, 3.046, 18.256], [6.57, 10.228, 23.528], [9.233, 8.479, 22.425], [3.806, 4.668, 13.321], [6.506, 1.512, 19.872], [6.441, 8.53, 19.945], [5.094, 6.728, 22.144], [3.98, 4.979, 22.438], [2.568, 10.236, 21.952], [3.846, 8.532, 16.606], [8.872, 7.034, 18.223], [7.224, 2.705, 13.107], [3.719, 8.479, 20.089], [6.422, 4.97, 20.1], [0.448, 2.124, 12.638], [6.763, 9.874, 15.755], [0.124, 1.126, 16.367], [5.724, 6.251, 14.386], [4.618, 10.252, 12.496], [0.998, 0.174, 12.205], [2.172, 3.096, 12.034], [9.302, 7.319, 15.445], [10.194, 4.96, 18.298], [2.144, 10.316, 16.259], [4.913, 1.562, 18.451], [8.886, 9.857, 15.276], [3.691, 3.4, 18.345], [6.108, 10.073, 17.912], [6.309, 6.431, 12.432]]}, "structure_after_r2SCAN": {"cell_angstrom": [10.5, 10.5, 29.0], "elements": "O O O O O O Si O Si Si Si O O O O O Si Si Si O O O O O O Si Si Si O O O Si O O O O Si O O O O Si O O O O Si Si O O Si Si O O Si O O O O O Si Si Si Si O O O Si O O O Si O O Hf O O Hf O Hf O O O Hf O Hf O O O O Hf O Hf Hf Hf Hf O O O O O O Hf O O O Hf O Hf O O O O Hf O O Hf Hf O O O Hf O O Hf O Hf O O O Hf Hf O O O Hf Hf O O O O Hf O O O Sr O O Gd Gd O Gd O O O Sr Gd Gd Gd O O O O", "tags": "1011100110110100010100100110001000010111100100001000111100111110010101012111221222212211122121112112112221111211222212122112211221112212211122211111111111111111111", "positions_angstrom": [[7.924, 2.565, 9.766], [5.072, 6.774, 6.339], [5.72, 6.074, 9.734], [7.729, 4.935, 10.942], [0.939, 8.048, 11.739], [7.881, 7.636, 6.001], [1.552, 8.604, 6.344], [3.424, 1.141, 14.46], [4.208, 5.529, 9.691], [4.148, 9.952, 6.176], [9.499, 1.176, 15.482], [5.499, 9.14, 10.215], [2.979, 3.093, 6.246], [4.251, 4.164, 10.592], [3.766, 5.393, 8.068], [9.77, 1.144, 8.433], [4.413, 2.364, 6.477], [4.707, 1.096, 13.509], [8.202, 1.289, 8.837], [3.268, 6.556, 10.548], [1.189, 4.68, 7.828], [5.832, 3.13, 6.169], [2.939, 9.154, 10.942], [2.469, 7.542, 7.208], [9.342, 5.638, 5.28], [1.798, 6.752, 11.232], [4.331, 9.949, 10.974], [9.357, 4.074, 5.727], [6.7, 7.83, 8.193], [0.802, 9.751, 7.207], [0.89, 6.349, 9.964], [0.252, 5.694, 8.689], [4.373, 0.968, 5.629], [9.897, 6.681, 7.688], [2.63, 5.498, 5.745], [7.677, 7.697, 10.461], [3.447, 0.871, 8.63], [9.515, 2.142, 14.17], [0.653, 9.854, 9.784], [4.891, 2.45, 12.536], [7.344, 7.953, 15.024], [7.42, 2.819, 6.449], [1.883, 1.278, 8.447], [2.072, 5.671, 15.326], [0.444, 3.66, 5.639], [4.423, 2.023, 8.066], [1.805, 4.212, 6.371], [0.62, 0.262, 8.447], [1.585, 8.738, 15.723], [3.784, 10.035, 7.769], [9.432, 7.019, 6.148], [6.34, 7.835, 6.615], [6.112, 1.016, 14.303], [9.722, 4.608, 9.329], [6.927, 8.806, 9.513], [1.822, 5.951, 12.656], [8.34, 2.939, 5.041], [7.462, 1.465, 7.382], [3.827, 7.028, 14.372], [3.94, 0.793, 10.156], [3.823, 3.612, 12.071], [6.855, 6.321, 10.876], [2.86, 5.782, 13.904], [3.541, 6.37, 6.794], [8.438, 3.956, 7.125], [7.683, 10.279, 9.353], [2.795, 9.296, 5.471], [8.793, 3.861, 10.356], [5.598, 9.187, 6.051], [9.507, 3.194, 11.617], [0.24, 7.899, 5.604], [1.363, 9.517, 11.209], [8.208, 3.562, 21.795], [4.131, 5.397, 20.219], [2.657, 7.013, 19.724], [1.565, 8.759, 20.049], [8.208, 10.563, 21.795], [4.37, 1.808, 22.292], [1.575, 1.757, 19.974], [1.704, 7.057, 23.387], [8.252, 1.81, 23.752], [10.736, 7.059, 21.993], [10.736, 3.559, 21.995], [8.039, 3.59, 19.721], [2.999, 5.308, 23.763], [1.705, 3.557, 23.388], [9.336, 8.785, 20.21], [6.734, 3.928, 17.844], [8.143, 1.784, 16.222], [8.252, 5.31, 23.75], [6.959, 3.557, 23.382], [1.45, 7.278, 17.928], [9.622, 5.308, 22.279], [2.682, 3.536, 19.662], [5.36, 5.338, 18.639], [7.921, 10.545, 19.666], [0.558, 1.808, 23.808], [1.65, 5.319, 19.819], [1.378, 3.364, 18.106], [5.812, 1.807, 23.813], [9.318, 5.323, 20.026], [6.453, 7.032, 18.122], [1.705, 10.557, 23.388], [0.558, 5.309, 23.809], [2.958, 7.061, 21.806], [6.927, 4.434, 14.863], [8.093, 3.837, 16.34], [9.43, 5.23, 16.16], [2.882, 7.394, 16.272], [10.734, 10.557, 21.996], [1.338, 10.477, 18.206], [4.095, 1.795, 20.133], [5.483, 10.558, 22.0], [6.959, 7.056, 23.381], [2.999, 1.811, 23.764], [5.812, 8.806, 23.813], [5.289, 8.748, 18.339], [9.622, 1.808, 22.28], [9.39, 1.843, 20.16], [2.957, 3.562, 21.804], [8.209, 7.061, 21.794], [7.969, 7.082, 19.641], [3.93, 6.815, 18.061], [3.0, 8.81, 23.761], [4.371, 8.807, 22.29], [3.872, 10.677, 18.045], [10.611, 8.841, 18.652], [5.812, 5.307, 23.812], [8.251, 8.809, 23.749], [9.343, 10.485, 18.278], [2.733, 10.584, 19.739], [10.658, 1.768, 18.485], [0.558, 8.806, 23.81], [5.483, 3.557, 22.0], [9.263, 3.359, 18.117], [6.959, 10.556, 23.382], [9.622, 8.807, 22.279], [3.96, 4.696, 13.336], [6.921, 1.836, 19.696], [6.834, 8.822, 19.84], [5.483, 7.057, 21.998], [4.37, 5.307, 22.291], [2.957, 10.564, 21.805], [4.421, 8.749, 16.408], [9.292, 7.365, 18.089], [7.379, 2.882, 13.05], [4.11, 8.79, 20.005], [6.824, 5.292, 19.999], [0.596, 2.162, 12.654], [7.003, 9.984, 15.634], [0.383, 1.406, 16.308], [6.03, 6.43, 14.381], [4.728, 10.326, 12.479], [1.041, 0.147, 12.258], [2.331, 3.132, 12.011], [9.717, 7.587, 15.275], [10.631, 5.275, 18.094], [2.437, 10.666, 16.179], [5.334, 1.867, 18.243], [9.176, 10.116, 15.196], [4.111, 3.75, 18.215], [6.528, 10.318, 17.84], [6.263, 6.488, 12.329]]}, "run_times": ["melt and quench of 2 cells with the learned potential PET-MAD, 64 runs (163 atoms): 2,127 to 6,183 s each on 4 vCPUs (AMD EPYC, Intel Xeon).", "r²SCAN relaxation in VASP, 128 runs (163 atoms): 764 to 6,133 s each on 16 vCPUs (AMD EPYC, Intel Xeon).", "HSE06 single point in VASP, 4 runs (163 atoms): 1,410 to 1,821 s each on 16 vCPUs (AMD EPYC, Intel Xeon)."]}